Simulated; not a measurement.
{"material": "amorphous SiO₂/largely crystalline HfO₂ with an oxide layer of 75% Po and 25% Ra", "family": "dipole layers between amorphous silica and largely crystalline hafnia", "design": {"dopant": "Ra", "codopant": "Po", "share": 75}, "added_cations_1e14_per_cm2": {"Po": 5.44, "Ra": 1.81}, "method": "Learned potentials made this structure. NEP89 quenched the two films, and PET-MAD relaxed them, and then, with every mass set to 25 u, melted the middle of the stack at 5000 K, held it at 3200 K for 4.5 ps, cooled it to 1400 K in 9 ps and then to 100 K, and relaxed it. r²SCAN at 500 eV (PAW, Γ point, dipole correction) then relaxed it for up to 12 steps, towards 0.12 eV/Å. Atoms tagged 0 stayed where the potentials put them, and those tagged 2 moved as one body. The undoped stacks' and crystalline oxides' values were calculated beforehand in the DFT code, with the same PAW files. A threshold shift is the vacuum step of a blank, which is the same stack with a layer of HfO₂, less this stack's.", "check_against_measurements": "This method missed its check: for six elements, differences between mean shifts were 0.32 V off, where 0.25 was allowed and predicting no change gives 0.44. That supports a large change's direction, and not its size. The other quantities are unchecked. No measured shift was compared for Po. No measured shift was compared for Ra.", "limits": "There is no silicon channel, gate metal or fixed charge, and the layer was put at the interface by hand. The potentials have no explicit long-range electrostatics. PET-MAD's energies favour large dipoles more than r²SCAN's do, so it probably exaggerates differences between layers. The slab's free faces can set its gap. The melt's height is fixed by an assumed volume for each oxide, which the added thickness mostly repeats.", "note": "This is one small glass. Its step scatters from glass to glass by 0.6 to 1.2 V, depending on the layer, so only the mean of many is a prediction. A state's shares are as the DFT code divides it among the atoms, and another division would give other shares.", "zero_of_the_shifts": "The blank only adds HfO₂ to HfO₂, which should shift nothing, yet its vacuum step lies 0.26 ± 0.05 V from that of the stack with no layer, for an unknown cause. So the zero of these shifts is unsure by about that much, and those from the blank were mostly more negative than the measured ones.", "threshold_shift_of_all_cells_V": {"mean": -1.266, "standard_error": 0.074, "cells": 126, "mean_from_the_stack_with_no_layer": -0.997}, "r2SCAN": {"vacuum_step_hafnia_less_silica_eV": 0.253, "slab_gap_eV": 2.634, "highest_filled_state_shares": {"O": 0.95, "Si": 0.0, "Hf": 0.05, "Po": 0.0, "Ra": 0.0}, "lowest_empty_state_shares": {"O": 0.48, "Si": 0.01, "Hf": 0.03, "Po": 0.47, "Ra": 0.0}, "threshold_shift_V": -1.927, "largest_force_left_eV_per_angstrom": 0.065, "dopants": {"Po": {"effective_coordination_number": 3.64, "oxygen_bond_angstrom": 2.086, "share_of_its_oxygens_on_Si": 0.32, "share_of_its_oxygens_on_Hf": 0.59}, "Ra": {"effective_coordination_number": 7.07, "oxygen_bond_angstrom": 2.869, "share_of_its_oxygens_on_Si": 0.19, "share_of_its_oxygens_on_Hf": 0.75}}, "Si_O_Si_bridges": 40, "oxygens_on_one_Si": 16, "O_O_bonds": 0}, "structure_from_the_learned_potentials": {"cell_angstrom": [10.5, 10.5, 30.0], "elements": "O O O Si O O O Si Si Si O O O O Si O O O O O O O O O O Si Si O O O Si Si O Si O O Si O O O Si Si Si O Si O O Si O O O O O O O O Si O Si O O Si Si O Si O Si Si O Si O O O Hf O O Hf O O Hf O O O Hf O O Hf Hf Hf O O Hf Hf O O O Hf Hf O O O O O O O Hf O Hf Hf Hf O O O O O O O Hf O O Hf O O Hf O Hf O O O Hf Hf O Hf O O O O O O O O Hf Hf O O Po O O O Po O O O Po Po Po O O Po Ra Ra O O O O O", "tags": "1001110110101101100000101001101011100010000010100111001000101100001101112212211111121222211122112122221221111212122211112211211111112121122221211111111111111111111111", "positions_angstrom": [[7.165, 0.371, 12.071], [8.244, 7.063, 5.239], [1.873, 1.411, 7.058], [5.788, 1.238, 17.048], [9.84, 0.351, 12.503], [2.375, 6.147, 10.212], [1.326, 9.439, 7.328], [6.284, 5.289, 10.398], [9.84, 2.649, 9.705], [7.905, 9.722, 8.535], [3.269, 4.909, 15.555], [9.821, 8.393, 6.517], [7.95, 7.26, 17.366], [0.126, 3.503, 13.681], [4.308, 3.884, 6.448], [4.861, 3.326, 13.485], [3.679, 3.556, 10.804], [9.495, 9.501, 8.864], [7.973, 9.884, 5.324], [5.726, 4.216, 5.724], [7.394, 2.097, 5.592], [3.8, 10.243, 7.553], [8.268, 2.546, 12.876], [7.485, 3.846, 7.641], [7.361, 5.915, 9.336], [7.238, 3.66, 6.028], [0.405, 1.994, 6.808], [0.61, 2.838, 10.705], [5.967, 3.735, 9.983], [1.698, 5.361, 7.794], [3.669, 6.509, 11.169], [2.68, 9.256, 8.175], [9.256, 4.174, 9.58], [3.134, 9.541, 11.251], [8.806, 1.631, 10.424], [7.784, 0.582, 7.654], [1.443, 4.853, 6.264], [3.001, 4.612, 5.753], [2.398, 3.276, 12.93], [8.394, 4.509, 5.249], [8.338, 4.94, 8.499], [3.43, 1.327, 7.448], [1.965, 6.646, 8.734], [0.536, 7.417, 8.79], [6.22, 9.818, 11.255], [4.382, 4.26, 8.052], [6.947, 5.476, 11.868], [0.031, 8.687, 7.92], [7.431, 8.528, 7.496], [2.52, 9.636, 9.747], [4.629, 10.256, 11.298], [3.684, 5.506, 12.436], [0.649, 3.451, 6.171], [0.347, 5.81, 5.46], [6.88, 9.732, 9.767], [4.195, 2.248, 6.36], [9.213, 5.822, 5.776], [9.158, 5.789, 7.402], [2.264, 6.154, 15.959], [9.852, 1.128, 5.928], [1.47, 6.451, 14.551], [3.818, 3.851, 12.418], [8.248, 0.815, 6.1], [3.086, 7.684, 8.115], [8.273, 8.459, 6.081], [10.147, 2.132, 8.203], [0.454, 9.7, 12.862], [4.465, 3.322, 9.407], [3.798, 1.894, 8.92], [8.558, 1.241, 12.0], [3.462, 8.009, 11.667], [4.972, 6.233, 10.262], [9.202, 1.05, 22.485], [5.278, 9.887, 23.186], [8.084, 7.637, 13.955], [4.004, 2.744, 24.383], [5.477, 6.208, 22.873], [5.443, 9.925, 20.83], [9.575, 7.804, 22.027], [4.215, 0.889, 20.107], [1.98, 1.156, 15.49], [8.999, 0.667, 18.722], [9.454, 5.651, 12.902], [2.898, 7.77, 24.13], [6.804, 4.527, 14.761], [1.11, 4.42, 22.69], [5.371, 2.674, 22.843], [7.832, 1.008, 24.021], [0.44, 6.417, 22.673], [10.084, 4.246, 18.488], [5.745, 0.833, 18.642], [7.36, 0.448, 20.166], [2.658, 4.423, 23.992], [3.458, 9.725, 24.578], [9.011, 3.896, 22.283], [7.139, 7.032, 21.815], [0.039, 2.618, 22.95], [0.715, 1.0, 19.394], [6.077, 8.156, 23.675], [6.926, 5.995, 24.37], [3.864, 4.328, 22.347], [6.392, 4.393, 22.466], [10.303, 7.834, 16.442], [8.792, 9.529, 23.983], [1.203, 8.365, 23.22], [7.107, 6.155, 15.99], [0.129, 2.543, 20.693], [8.68, 4.039, 14.118], [9.419, 4.206, 20.366], [8.053, 7.629, 23.544], [5.202, 2.459, 20.67], [9.2, 2.677, 24.503], [0.441, 2.118, 17.596], [1.527, 2.753, 24.555], [1.628, 6.179, 24.434], [1.182, 0.762, 23.015], [9.816, 7.618, 18.968], [8.355, 7.748, 20.35], [1.2, 5.489, 17.021], [5.048, 5.848, 19.843], [10.289, 9.858, 22.422], [3.931, 7.798, 22.472], [7.93, 5.622, 19.78], [4.952, 3.92, 15.45], [6.215, 0.064, 24.761], [10.247, 7.402, 14.499], [7.476, 9.123, 19.024], [0.192, 5.731, 20.77], [7.957, 2.783, 19.633], [9.132, 9.135, 17.634], [8.856, 2.601, 17.693], [4.698, 2.41, 16.698], [7.964, 4.321, 23.868], [6.385, 8.393, 12.001], [6.495, 0.946, 22.456], [0.56, 9.368, 14.449], [5.441, 10.401, 16.174], [6.725, 2.76, 24.351], [9.356, 6.054, 23.88], [3.881, 0.948, 22.507], [4.083, 6.036, 24.392], [9.724, 6.037, 17.554], [2.757, 1.144, 24.154], [8.336, 9.636, 21.23], [5.508, 5.318, 16.992], [1.121, 2.936, 15.814], [2.954, 7.442, 16.659], [1.933, 10.068, 12.216], [0.548, 10.013, 17.734], [6.653, 9.386, 14.724], [9.166, 5.73, 15.492], [3.218, 10.129, 18.314], [7.909, 4.58, 17.385], [6.341, 4.484, 18.992], [2.175, 9.748, 16.557], [8.24, 7.18, 11.932], [8.196, 9.698, 15.947], [2.502, 1.836, 19.732], [0.903, 4.384, 12.079], [4.989, 8.109, 18.411], [2.594, 4.514, 19.894], [7.223, 1.886, 16.746], [9.484, 2.95, 15.701], [10.36, 8.22, 12.418], [0.558, 10.018, 20.612], [5.875, 7.735, 15.552]]}, "structure_after_r2SCAN": {"cell_angstrom": [10.5, 10.5, 30.0], "elements": "O O O Si O O O Si Si Si O O O O Si O O O O O O O O O O Si Si O O O Si Si O Si O O Si O O O Si Si Si O Si O O Si O O O O O O O O Si O Si O O Si Si O Si O Si Si O Si O O O Hf O O Hf O O Hf O O O Hf O O Hf Hf Hf O O Hf Hf O O O Hf Hf O O O O O O O Hf O Hf Hf Hf O O O O O O O Hf O O Hf O O Hf O Hf O O O Hf Hf O Hf O O O O O O O O Hf Hf O O Po O O O Po O O O Po Po Po O O Po Ra Ra O O O O O", "tags": "1001110110101101100000101001101011100010000010100111001000101100001101112212211111121222211122112122221221111212122211112211211111112121122221211111111111111111111111", "positions_angstrom": [[7.099, 0.39, 12.018], [8.244, 7.063, 5.239], [1.873, 1.411, 7.058], [5.644, 1.232, 17.036], [9.766, 0.291, 12.396], [2.351, 6.13, 10.207], [1.326, 9.439, 7.328], [6.253, 5.28, 10.382], [9.83, 2.653, 9.71], [7.905, 9.722, 8.535], [3.166, 4.795, 15.425], [9.821, 8.393, 6.517], [7.903, 7.251, 17.237], [0.106, 3.508, 13.72], [4.308, 3.884, 6.448], [4.839, 3.27, 13.448], [3.669, 3.561, 10.79], [9.495, 9.501, 8.864], [7.973, 9.884, 5.324], [5.726, 4.216, 5.724], [7.394, 2.097, 5.592], [3.8, 10.243, 7.553], [8.274, 2.525, 12.832], [7.485, 3.846, 7.641], [7.345, 5.905, 9.328], [7.238, 3.66, 6.028], [0.405, 1.994, 6.808], [0.555, 2.848, 10.755], [5.967, 3.72, 9.964], [1.698, 5.361, 7.794], [3.647, 6.485, 11.16], [2.68, 9.256, 8.175], [9.266, 4.187, 9.569], [3.096, 9.523, 11.24], [8.755, 1.638, 10.368], [7.784, 0.582, 7.654], [1.443, 4.853, 6.264], [3.001, 4.612, 5.753], [2.361, 3.248, 12.899], [8.394, 4.509, 5.249], [8.338, 4.94, 8.499], [3.43, 1.327, 7.448], [1.965, 6.646, 8.734], [0.536, 7.417, 8.79], [6.182, 9.801, 11.229], [4.382, 4.26, 8.052], [6.868, 5.488, 11.855], [0.031, 8.687, 7.92], [7.431, 8.528, 7.496], [2.486, 9.632, 9.735], [4.588, 10.236, 11.265], [3.659, 5.484, 12.424], [0.649, 3.451, 6.171], [0.347, 5.81, 5.46], [6.862, 9.72, 9.744], [4.195, 2.248, 6.36], [9.213, 5.822, 5.776], [9.158, 5.789, 7.402], [2.162, 6.051, 15.813], [9.852, 1.128, 5.928], [1.366, 6.349, 14.389], [3.784, 3.822, 12.416], [8.248, 0.815, 6.1], [3.086, 7.684, 8.115], [8.273, 8.459, 6.081], [10.147, 2.132, 8.203], [0.375, 9.645, 12.779], [4.46, 3.32, 9.408], [3.798, 1.894, 8.92], [8.508, 1.228, 11.94], [3.431, 7.989, 11.639], [4.934, 6.214, 10.224], [9.14, 1.002, 22.512], [5.217, 9.839, 23.212], [8.062, 7.63, 13.888], [3.943, 2.696, 24.41], [5.416, 6.159, 22.9], [5.381, 9.882, 20.808], [9.522, 7.764, 22.063], [4.131, 0.836, 20.114], [1.879, 1.046, 15.547], [8.845, 0.638, 18.725], [9.378, 5.577, 12.805], [2.836, 7.722, 24.156], [6.745, 4.504, 14.679], [1.048, 4.372, 22.717], [5.31, 2.626, 22.87], [7.77, 0.959, 24.048], [0.379, 6.368, 22.7], [9.983, 4.196, 18.475], [5.626, 0.785, 18.608], [7.238, 0.295, 20.195], [2.596, 4.375, 24.019], [3.397, 9.677, 24.605], [8.945, 3.846, 22.294], [7.093, 6.956, 21.832], [-0.022, 2.57, 22.977], [0.563, 0.952, 19.434], [6.016, 8.108, 23.702], [6.865, 5.947, 24.397], [3.803, 4.279, 22.374], [6.331, 4.345, 22.493], [10.273, 7.808, 16.384], [8.73, 9.48, 24.01], [1.142, 8.317, 23.247], [7.025, 6.135, 15.913], [0.054, 2.52, 20.698], [8.626, 3.999, 14.122], [9.339, 4.18, 20.378], [7.991, 7.581, 23.571], [5.074, 2.433, 20.648], [9.139, 2.629, 24.529], [0.301, 2.039, 17.611], [1.465, 2.705, 24.582], [1.567, 6.13, 24.461], [1.12, 0.713, 23.041], [9.729, 7.514, 18.908], [8.338, 7.646, 20.395], [1.07, 5.377, 16.841], [4.979, 5.76, 19.848], [10.228, 9.809, 22.448], [3.87, 7.749, 22.498], [7.852, 5.589, 19.745], [4.896, 3.882, 15.431], [6.154, 0.016, 24.788], [10.174, 7.374, 14.457], [7.427, 9.0, 19.052], [0.07, 5.71, 20.79], [7.83, 2.823, 19.598], [9.039, 9.074, 17.649], [8.724, 2.574, 17.687], [4.537, 2.387, 16.682], [7.902, 4.273, 23.895], [6.368, 8.383, 11.957], [6.434, 0.898, 22.483], [0.442, 9.335, 14.361], [5.345, 10.412, 16.106], [6.664, 2.712, 24.378], [9.295, 6.005, 23.907], [3.82, 0.9, 22.534], [4.021, 5.987, 24.419], [9.641, 5.959, 17.496], [2.696, 1.095, 24.18], [8.248, 9.558, 21.274], [5.423, 5.302, 16.866], [1.019, 2.816, 15.862], [2.854, 7.344, 16.477], [1.878, 10.027, 12.184], [0.428, 9.936, 17.793], [6.598, 9.433, 14.765], [9.1, 5.699, 15.404], [3.146, 10.016, 18.186], [7.843, 4.588, 17.314], [6.248, 4.447, 19.004], [2.002, 9.616, 16.572], [8.194, 7.143, 11.918], [8.141, 9.729, 15.954], [2.39, 1.676, 19.706], [0.868, 4.371, 12.137], [4.922, 8.016, 18.309], [2.504, 4.351, 20.086], [7.058, 1.928, 16.711], [9.392, 2.867, 15.679], [10.306, 8.168, 12.302], [0.446, 9.942, 20.616], [5.821, 7.752, 15.458]]}, "run_times": ["melt and quench of 2 cells with the learned potential PET-MAD, 64 runs (166 atoms): 2,063 to 6,003 s each on 4 vCPUs (AMD EPYC, Intel Xeon).", "r²SCAN relaxation, 128 runs (166 atoms): 557 to 3,109 s each on 16 vCPUs (AMD EPYC, Intel Xeon).", "HSE06 single point, 4 runs (166 atoms): 847 to 1,569 s each on 16 vCPUs (AMD EPYC, Intel Xeon)."]}